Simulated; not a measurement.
{"series": "Rh adatoms on θ-TaN(0001), with different endings", "what_changes": "the surface's ending", "about": "These values are gathered from the members' own records, and the series may have further members that aren't given here. A pair of members is compared in the methods that have both. The methods disagree on it if two put it in opposite orders, each by more than any stated margin, and it's otherwise too close to tell if one is within that margin. Signs are counted likewise. A percentage is null where the mean size is within the margin. Agreement between methods doesn't show that they're right.", "quantities": [{"quantity": "adsorption energy, in eV", "methods_and_checks": ["Plane-wave PAW in the DFT code. Sites and paths were searched on a learned potential that was corrected to each member's first method, and were converged in every semilocal one, while any hybrid's values are single points. An adsorption energy is from the clean slab and the free atom, and is negative where the atom binds. Against 26 measured adsorption energies of metal atoms, nearly all on metals, r²SCAN+rVV10's median error is 26% (0.53 eV; always guessing the measured median gives 15%), and it binds too strongly in 21. That misses our mark of 10%."], "members": [{"member": "bare θ-TaN(0001), ending in Ta", "note": "Its own record lists a doubt.", "rev-vdW-DF2": -7.093, "r²SCAN+rVV10": -6.75, "RPBE": -6.204}, {"member": "θ-TaN(0001), with a full layer of NH in the places of the next N", "note": "Its own record lists a doubt, and the adatom is only metastable on the surface. A rearranged structure has an adsorption energy of -3.33 eV in rev-vdW-DF2. Its lowest site has opened a bond of the surface's caps.", "rev-vdW-DF2": -2.761, "r²SCAN+rVV10": -2.462, "RPBE": -1.8}], "agreement": {"margin": 0.02, "all methods": {"on_each_member's_sign": {"agree": 2, "disagree": 0}, "on_each_pair's_order": {"agree": 1, "disagree": 0}}, "r²SCAN+rVV10 against rev-vdW-DF2": {"on_each_member's_sign": {"agree": 2, "disagree": 0}, "on_each_pair's_order": {"agree": 1, "disagree": 0}, "mean_difference": 0.321, "mean_absolute_difference_as_percent_of_the_mean_size": 6.5, "mean_absolute_difference_in_changes_between_members_as_percent_of_their_mean_size": 1.0}, "RPBE against rev-vdW-DF2": {"on_each_member's_sign": {"agree": 2, "disagree": 0}, "on_each_pair's_order": {"agree": 1, "disagree": 0}, "mean_difference": 0.925, "mean_absolute_difference_as_percent_of_the_mean_size": 18.8, "mean_absolute_difference_in_changes_between_members_as_percent_of_their_mean_size": 1.7}}}]}